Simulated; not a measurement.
{"step": "Al(Cp)* → Al* + (Cp)*", "abbreviations": {"Cp": "cyclopentadienyl, C5H5"}, "face": "Al₃Sc(111)", "about": "Part of a network of reactions for the thermal atomic layer deposition of Al3Sc on itself. The slab was cut from the crystal at rev-vdW-DF2's lattice (a = 4.094 Å), and is 7.3 Å thick, with its lowest 50% of atoms held and Al and Sc outermost. In rev-vdW-DF2 it had the lowest surface energy of 9 endings of 5 low-index faces that aren't polar, each in its smallest cell, at chemical potentials midway between those of the film's equilibria with its two neighbouring solids. In rev-vdW-DF2's tests of this slab with Cl, CO and an adatom, a finer k-mesh than the energies' moved an energy of adsorption by up to 0.03 eV (2.3%), a wider cell (where the site was the same) by 0.04 eV (2.8%), and more held layers by 0.11 eV (7.6%), where the percentages are of those energies' mean size.", "method": "Plane-wave PAW DFT in our DFT code. rev-vdW-DF2 made the structures and vibrations, from starts that learned potentials proposed, and r²SCAN+rVV10, optB88-vdW and RPBE are single points on those structures. optB88-vdW is close kin to rev-vdW-DF2, so their agreement shows little, and RPBE has no dispersion, so it binds large fragments too weakly. A star marks what is adsorbed. Each fragment is alone in its cell on a clean face, where a film that grows is crowded and rough. Energies are electronic, with no zero-point energy unless they say so. The slab is Al48Sc16, with its lowest 32 atoms held, in a cell of 1.16 nm² by 25 Å, with a dipole correction. Its k-mesh is 2×2 shifted for structures and 3×3 shifted for energies, which are extrapolated from a Gaussian smearing of 0.2 eV. Each energy had a search for lower electronic states. rev-vdW-DF2's also tested for a magnet, and the other methods have spin only where it found one. Wavenumbers are with the slab held still, so by the reduced mass the stretch of a bond to one of its atoms is too low, by up to about half where that atom is much the lighter. Reactants and products are each at their lowest found, and apart, from runs that aren't among those timed here. Free molecules and solids were relaxed in rev-vdW-DF2 too, in cells and meshes of their own, and each method has one cutoff for them and the slab. Atoms count as bonded within 1.22 times the sum of their covalent radii plus 0.1 Å, and hollows of different stacking aren't told apart.", "search": "The learned potential PET-MAD began 32 scans, and refined the lowest, which it also tried at 24 other places. Another learned potential climbed from 32 copies of the lowest tops. DFT tried 3 of the lowest paths, and a lower one may exist. Moves between sites and conformers are taken to be faster than the step. One calculator jumped between all these structures, which is the likely cause of any warning on its trajectory's energy.", "known_errors": ["Against 15 barriers of small molecules on Ru, Rh, Ir and NiAl, derived from measurements (three are those of functionals that match molecular beams, one of them RPBE), the mean absolute error was 0.41 eV (46% of the mean size) in rev-vdW-DF2, 0.50 (55%) in r²SCAN+rVV10, 0.35 (39%) in optB88-vdW and 0.16 (18%) in RPBE. On average rev-vdW-DF2 put the 7 from the gas 0.56 eV (77%) too low, the 5 splittings on the surface 0.29 eV (31%) too low and the 3 recombinations 0.28 eV (22%) too high. In rev-vdW-DF2, 29 differences between them of over 0.2 eV (0.87 on average) were 58% off, and 86% had the right sign. So rev-vdW-DF2 missed our pass mark (0.2 eV and 25%, with differences under 50% off and 85% right in sign). RPBE met it. Trends between faces are barely tested. No measured case had a halogen, a precursor or a large ligand, or was on Mo or a silicide.", "In all 26 whole reactions that were checked against tabulated enthalpies (of metal halides, carbonyls and RuO₄), all four methods put the way from the gaseous precursor to the film too far uphill, by a mean 1.6 to 1.9 eV a molecule (47% to 57% of the mean size). Their spread doesn't show this error, and how it's shared among the steps is unknown.", "A random 162 steps were searched again on PET-MAD alone, about three times as hard and from another seed. In rev-vdW-DF2 its top was over 0.1 eV lower (about 14% of a typical barrier) in 24, and that much higher in 11. Only 10 of the lower ones were converged saddles that lead to the products, and those were at most 0.5 eV lower.", "As a test of the program alone, VASP made r²SCAN+rVV10 single points on the same structures for 1099 steps of smaller fragments without spin. Its barriers differed from our DFT code's by a mean 0.004 eV (0.6% of their mean size), and by at most 0.03."], "outcome": "The top is a saddle that was converged on DFT's forces, with a negative curvature along its mode. DFT relaxations from its two sides gave the structures before and after it. Those could stop at 0.05 eV/Å, so either may be a shelf and no true minimum.", "top_above_the_reactants_eV": {"rev-vdW-DF2": 0.36, "r²SCAN+rVV10": 0.46, "optB88-vdW": 0.31, "RPBE": 0.74, "range": "0.43 eV, 92% of their mean size (0.15 eV without RPBE)"}, "top_above_the_free_molecule_eV": {"rev-vdW-DF2": -1.34, "r²SCAN+rVV10": -1.65, "optB88-vdW": -1.35, "RPBE": -0.5, "range": "1.15 eV, 95% of their mean size (0.31 eV without RPBE)", "signs": "agree"}, "reaction_energy_eV": {"rev-vdW-DF2": -0.62, "r²SCAN+rVV10": -0.5, "optB88-vdW": -0.63, "RPBE": -0.05, "range": "0.58 eV, 129% of their mean size (0.13 eV without RPBE)", "signs": "agree"}, "rates": {"about": "By transition-state theory, at kT/h over the highest in free energy of the top and the two sides, with no tunnelling, diffusion or count of equivalent paths. Where two fragments meet, a constant is per site, and is to be multiplied by both coverages. The adsorbate's atoms vibrate harmonically on a rigid slab, with imaginary modes and those under 50 cm⁻¹ raised to that, which understates the entropy of what is loosely bound.", "°C": [200, 300, 400], "forward": {"rev-vdW-DF2_zero_point_change_to_the_top_eV": -0.04, "rev-vdW-DF2_prefactor_over_the_top_at_300_°C_per_s": "5.8e+11", "log10_rate_constant_per_s": {"rev-vdW-DF2": [8.3, 8.9, 9.3], "r²SCAN+rVV10": [7.2, 8.0, 8.6], "optB88-vdW": [8.8, 9.3, 9.7], "RPBE": [4.2, 5.6, 6.5], "range": [4.6, 3.7, 3.2], "range_without_RPBE": [1.6, 1.3, 1.1]}}, "backward": {"rev-vdW-DF2_zero_point_change_to_the_top_eV": -0.03, "rev-vdW-DF2_prefactor_over_the_top_at_300_°C_per_s": "3.5e+12", "log10_rate_constant_per_s": {"rev-vdW-DF2": [2.4, 4.2, 5.4], "r²SCAN+rVV10": [2.6, 4.4, 5.6], "optB88-vdW": [2.8, 4.5, 5.8], "RPBE": [4.4, 5.9, 6.9], "range": [2.0, 1.7, 1.5], "range_without_RPBE": [0.4, 0.3, 0.4]}}, "from_the_gas": {"about": "Of an ideal gas that is trapped at every collision, and then either leaves or takes this step, on 15 sites a nm².", "collisions_per_site_and_s_at_10_Pa": [8400.0, 7600.0, 7100.0], "log10_chance_per_collision": {"rev-vdW-DF2": [0.0, 0.0, 0.0], "r²SCAN+rVV10": [0.0, 0.0, 0.0], "optB88-vdW": [0.0, 0.0, 0.0], "RPBE": [-0.1, -0.3, -0.6], "range": [0.1, 0.3, 0.6], "range_without_RPBE": [0.0, 0.0, 0.0]}}}, "in_rev-vdW-DF2": {"apart": {"Al(Cp)*": "Al to 3 Al", "Al*": "Al to 3 Al", "(Cp)*": "C to 1 Sc (×5)"}, "along_the_path": {"before": {"eV_against_the_top_on_the_structures_mesh": -0.41, "parting_Al1–C6_Å": 2.23, "bonded": "Al to 3 Al"}, "top": {"eV_against_the_top_on_the_structures_mesh": 0.0, "parting_Al1–C6_Å": 2.29, "bonded": "Al to 3 Al and 1 Sc; C to 1 Sc (×2)"}, "after": {"eV_against_the_top_on_the_structures_mesh": -0.58, "parting_Al1–C6_Å": 3.38, "bonded": "Al to 3 Al; C to 1 Sc (×5)"}}, "at_the_top": {"bonds_to_the_slab_Å": {"Al1–Al(s)": [2.55, 2.55, 2.62], "Al1–Sc(s)": [3.24], "C2–Sc(s)": [2.58], "C10–Sc(s)": [2.58]}, "own_bonds_Å": {"C2–C4": 1.4, "Al1–C6": 2.29, "C4–C6": 1.44, "C6–C8": 1.44, "C2–C10": 1.44, "C8–C10": 1.4}, "bader_charge_e": "not given, as its basins were doubtful", "work_function_eV": {"clean": 4.43, "with_it": 3.92}, "d_band_centre_of_the_bonded_atoms_when_clean_eV": 1.95, "largest_move_of_a_slab_atom_Å": 0.63, "wavenumbers_cm-1": "73i 52 73 132 155 202 206 220 264 587 589 647 726 751 816 818 853 855 978 984 1042 1044 1098 1230 1305 1346 1397 1426 3047 3114 3122 3132 3137", "structure_Å": "Al1 0.00 0.00 1.56; C2 2.83 -2.47 2.82; H3 3.26 -3.46 2.72; C4 1.48 -2.19 3.08; H5 0.68 -2.92 3.18; C6 1.33 -0.77 3.26; H7 0.58 -0.33 3.93; C8 2.64 -0.19 3.08; H9 2.89 0.87 3.17; C10 3.55 -1.22 2.81; H11 4.63 -1.11 2.72; Sc(s) 2.63 -1.52 0.43; Al(s) -0.21 -1.81 -0.22; Al(s) -1.80 1.04 -0.04; Al(s) 1.47 1.08 -0.22"}}, "notes": ["No barrier was sought between the gas and its adsorbed state."], "run_times": ["a search for a fragment's poses with the learned potential PET-MAD (75 atoms): 790 s on 16 vCPUs (AMD EPYC).", "a search for a step's saddles with the learned potential PET-MAD (75 atoms): 699 s on 16 vCPUs (AMD EPYC).", "rev-vdW-DF2 search for a saddle and its ends in our DFT code, with the learned potential PET-MAD choosing the steps, 2 runs (75 atoms): 541 to 619 s each on 16 vCPUs (AMD EPYC).", "rev-vdW-DF2 relaxation of a slab in our DFT code (64 atoms): 17 s on 16 vCPUs (AMD EPYC).", "rev-vdW-DF2 single point on a slab in our DFT code, with a search for lower electronic states, 3 runs (64 to 75 atoms): 14 to 130 s each on 16 vCPUs (AMD EPYC).", "r²SCAN+rVV10 single point on a slab in our DFT code, with a search for lower electronic states, 2 runs (64 to 75 atoms): 59 to 287 s each on 16 vCPUs (AMD EPYC, Intel Xeon).", "optB88-vdW single point on a slab in our DFT code, with a search for lower electronic states, 2 runs (64 to 75 atoms): 23 to 35 s each on 16 vCPUs (AMD EPYC).", "RPBE single point on a slab in our DFT code, with a search for lower electronic states, 2 runs (64 to 75 atoms): 12 to 26 s each on 16 vCPUs (AMD EPYC).", "searches for saddles and their ends with a learned potential, and not DFT (75 atoms): 27 s on one shared H100.", "rev-vdW-DF2 force constants of an adsorbate by finite differences in our DFT code, 2 runs (75 atoms): 324 to 574 s each on 16 vCPUs (AMD EPYC)."]}